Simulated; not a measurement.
{"film": "amorphous Ga–Zn oxide (Ga:Zn = 1:1)", "defect": "an oxygen vacancy", "method": "Plane-wave PAW DFT in VASP 6.6.1, with the potentials In_d, Ga_d_GW, Zn, O and H, at 450 eV, in a periodic amorphous cell of about 72 metal atoms, made self-consistent at the one k-point (¼, ¼, ¼). Each run begins with a rough one in PBEsol, which in a charged cell gives a BRMIX warning, as it starts from neutral atoms. Every run is a single point at a structure that r²SCAN relaxed in our DFT code, in a cell that a learned potential had quenched. A defect's structure is a minimum from a search about one site. It needn't be the lowest there, nor its charge the stable one. The cell has one defect for about 100 O, and a uniform background cancels any charge. Its O are matched to the perfect film's by the least movement, which also names any vacant site, and a distance from the defect is from the nearest of that site and its H. The O K edge is the absorption of X-rays by one O's 1s electron, in the dipole approximation, as the mean of three polarisations. The cell is made self-consistent, without spin, with a whole 1s electron or half of one taken from that O and from the cell, in the meta-GGA r²SCAN or LAK. With that density held, the empty levels are found at four special k-points. A line's energy is its level, plus the cost in total energy of the whole hole in the same functional, plus one constant for each method, which puts crystalline ZnO's highest peak at 537.6 eV, the median of seven published spectra, which span 1.1 eV. Lines are Gaussians, 1 eV wide at half height, and there are no vibrations or excitations of a second electron. Everything is for 528 to 548 eV. The edge is where the cross-section first reaches 0.25 Mb, the mean energy is weighted by it, and a peak is a maximum that stands out by 3% of the highest. An initial-state shift is the depth of r²SCAN's 1s level with no hole, less the mean in the perfect cell. For that, the levels of the half of the atoms that lie furthest from the defect are aligned with the perfect cell's. The O is the hydroxyl's, or at a vacancy the one within 4 Å whose level the vacancy changes most, up or down. It's compared with the O at the same site of the perfect film. A film's spectrum would be the mean over all its O. In, Ga and Zn count as bonded to O within 2.65, 2.35 and 2.5 Å, and to H within 2.45, 2.2 and 2.25, and H to O within 1.3.", "film's_making": "The film is modelled by 8 cubic, periodic and stoichiometric cells of 162 atoms, with no surface and no hydrogen of their own. A learned potential cooled each from a melt, at 10 K/ps from 1,900 to 700 K, at no pressure. r²SCAN relaxed the cells to zero pressure, though a cube keeps a shear stress of about 1 GPa, and aged them: it put a vacancy (neutral, and +2) or a proton at each O, or a hydride beside each metal atom, relaxed, undid that and relaxed again, and kept any form that was over 0.04 eV lower with no O–O or metal–metal bond. A wider search can still find lower ones. A sputtered or ALD film isn't made so, and its structure may differ.", "known_errors": "At three sites in r²SCAN with a whole hole, a 3×3×3 mesh in place of the four k-points changed the cross-section by 1% on average, and moved the edge and peaks by at most 0.1 eV, though a faint peak can come or go. No larger cell was tried, and no second code has repeated a spectrum.", "lab_check": "Six measured peaks of crystalline β-Ga₂O₃, In₂O₃ and Mg(OH)₂ were compared with our nearest ones. On the scale that we had fixed beforehand, from the highest peaks of ZnO and MgO, r²SCAN's with a whole hole were 1.0 eV off on average, or 30% of the peaks' spacing, which misses our bar of 15%. That matched different peaks of MgO, so after seeing the spectra we set the scale here on ZnO alone. On it the miss is 0.5 eV (15%) with a whole hole in either functional, which is no fresh test. Half a hole does as well on the oxides, but gives no separate first peak in the hydroxide. The heights weren't checked, and we found no measured spectrum of a film like these or of a defect.", "series": "O K edges: oxygen vacancies in amorphous Ga–Zn oxide (Ga:Zn = 1:1)", "cell": {"name": "cell 7, site 116", "atoms_with_no_defect": "Ga36 Zn36 O90", "side_Å": 12.69, "film's_density_g/cm³": 5.17}, "charge": "0", "metals_about_the_vacant_site_in_the_perfect_film": "Ga2Zn", "atoms_within_4_Å_of_the_defect_or_described_below,_by_their_numbers_in_this_cell,_xyz_in_Å": "the vacant site: 0.00 0.00 0.00; Ga 8: 0.52 0.22 1.44; Ga 9: -1.21 1.13 -0.18; Zn 60: 0.28 -1.58 -1.95; O 138: -1.41 1.41 -2.02; O 156: 0.38 -1.39 2.49; O 102: 1.06 -0.03 -2.73; O 126: -2.98 0.55 0.22; O 74: 2.00 1.27 1.97; O 125: -1.56 -2.13 -1.73; O 122: -0.43 1.02 2.98; O 97: -1.37 2.77 0.82; O 76: 2.92 -1.24 1.22; O 90: 1.87 -2.52 -1.35; Ga 12: 0.05 1.43 -3.17; O 154: -0.09 -3.72 0.14; Ga 35: -1.87 -3.27 -0.22; Zn 46: -3.43 -0.77 1.62; Ga 18: -0.87 -0.56 3.82; Ga 21: -1.17 2.70 2.65; Zn 45: 0.30 -3.43 2.03", "O": "atom 76", "is": "the most changed O within 4 Å", "neighbours_(and_how_many_O_each_metal_has)": "Ga at 1.80 Å (4 O), Zn at 1.95 Å (4 O), Zn at 1.98 Å (4 O)", "from_the_defect_Å": 3.4, "in_the_perfect_film": "Ga at 1.84 Å (4 O), Zn at 2.01 Å (4 O), Zn at 2.04 Å (4 O), Ga at 2.22 Å (5 O)", "moved_from_there_Å": 0.15, "initial-state_shift_in_r²SCAN_eV": -0.01, "of_which_the_change_from_the_perfect_film_eV": -0.56, "absorption_in_the_perfect_film": {"cross-section_in_Mb_at_every_0.5_eV_from_528_eV": {"r²SCAN, whole hole": "0.00 0.00 0.00 0.00 0.00 0.00 0.01 0.06 0.16 0.33 0.66 0.95 1.10 1.18 1.16 0.99 0.79 0.78 0.81 0.72 0.67 0.65 0.58 0.52 0.48 0.48 0.47 0.44 0.38 0.37 0.43 0.46 0.46 0.42 0.38 0.36 0.34 0.32 0.36 0.39 0.38", "r²SCAN, half a hole": "0.00 0.00 0.00 0.00 0.00 0.00 0.01 0.06 0.15 0.32 0.53 0.77 0.96 1.17 1.35 1.21 0.99 0.97 0.92 0.85 0.88 0.86 0.79 0.70 0.64 0.62 0.60 0.53 0.47 0.49 0.53 0.55 0.54 0.51 0.47 0.42 0.38 0.40 0.45 0.44 0.40", "LAK, whole hole": "0.00 0.00 0.00 0.00 0.00 0.00 0.02 0.10 0.20 0.40 0.72 0.95 1.05 1.11 1.10 0.94 0.79 0.79 0.79 0.68 0.62 0.62 0.56 0.49 0.46 0.45 0.44 0.42 0.37 0.36 0.42 0.45 0.44 0.41 0.37 0.35 0.33 0.33 0.36 0.39 0.36"}, "peaks_in_eV_(and_Mb)": {"r²SCAN, whole hole": "534.7 (1.19), 536.9 (0.81), 543.6 (0.46)", "r²SCAN, half a hole": "535.0 (1.36), 543.6 (0.56), 547.1 (0.45)", "LAK, whole hole": "534.7 (1.12), 543.5 (0.45)"}, "edge_eV": {"r²SCAN, whole hole": 532.31, "r²SCAN, half a hole": 532.33, "LAK, whole hole": 532.18}, "mean_energy_eV": {"r²SCAN, whole hole": 538.57, "r²SCAN, half a hole": 538.89, "LAK, whole hole": 538.49}}, "absorption_with_the_defect": {"cross-section_in_Mb_at_every_0.5_eV_from_528_eV": {"r²SCAN, whole hole": "0.00 0.00 0.00 0.00 0.00 0.01 0.04 0.14 0.27 0.55 0.88 1.00 0.88 0.83 0.83 0.76 0.72 0.75 0.74 0.73 0.76 0.71 0.59 0.48 0.42 0.41 0.44 0.43 0.42 0.44 0.47 0.49 0.46 0.42 0.41 0.40 0.39 0.41 0.42 0.40 0.36", "r²SCAN, half a hole": "0.00 0.00 0.00 0.00 0.00 0.01 0.05 0.12 0.26 0.49 0.75 0.83 0.81 0.93 1.04 0.95 0.87 0.82 0.79 0.84 0.94 0.93 0.78 0.63 0.55 0.57 0.56 0.52 0.52 0.54 0.56 0.56 0.52 0.50 0.49 0.47 0.47 0.49 0.47 0.42 0.40", "LAK, whole hole": "0.00 0.00 0.00 0.00 0.00 0.01 0.08 0.17 0.31 0.62 0.92 0.95 0.81 0.79 0.79 0.73 0.71 0.74 0.72 0.71 0.73 0.68 0.56 0.46 0.40 0.39 0.42 0.41 0.40 0.43 0.45 0.46 0.44 0.40 0.39 0.38 0.39 0.41 0.41 0.39 0.36"}, "peaks_in_eV_(and_Mb)": {"r²SCAN, whole hole": "533.4 (1.00), 536.6 (0.76), 537.9 (0.76), 543.5 (0.49)", "r²SCAN, half a hole": "535.0 (1.04), 538.2 (0.96), 543.2 (0.57)", "LAK, whole hole": "533.3 (0.97), 536.6 (0.75), 543.5 (0.46), 546.8 (0.42)"}, "edge_eV": {"r²SCAN, whole hole": 531.96, "r²SCAN, half a hole": 531.97, "LAK, whole hole": 531.83}, "mean_energy_eV": {"r²SCAN, whole hole": 538.71, "r²SCAN, half a hole": 538.99, "LAK, whole hole": 538.62}}, "change_from_the_perfect_film_eV": {"edge": {"r²SCAN, whole hole": -0.35, "r²SCAN, half a hole": -0.36, "LAK, whole hole": -0.35}, "mean energy": {"r²SCAN, whole hole": 0.15, "r²SCAN, half a hole": 0.1, "LAK, whole hole": 0.13}}, "run_times": ["r²SCAN ground state, with core levels and field gradients, in VASP, 2 runs (161 to 162 atoms): 428 to 645 s each on 16 vCPUs (AMD EPYC).", "r²SCAN single point with a core hole, and its absorption at that density, in VASP, 2 runs (161 to 162 atoms): 1,673 to 1,737 s each on 16 vCPUs (AMD EPYC).", "r²SCAN single point with half a core hole, and its absorption at that density, in VASP, 2 runs (161 to 162 atoms): 1,651 to 2,147 s each on 16 vCPUs (AMD EPYC).", "LAK single point with a core hole, and its absorption at that density, in VASP, 2 runs (161 to 162 atoms): 1,659 to 2,053 s each on 16 vCPUs (AMD EPYC, Intel Xeon).", "LAK ground state, with core levels and field gradients, in VASP, 2 runs (161 to 162 atoms): 380 to 638 s each on 16 vCPUs (AMD EPYC)."]}